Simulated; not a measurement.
{"formula": "Fe3Sn", "space_group": "Pmmn", "property": "magnetic moments under pressure", "method": {"name": "r²SCAN, from cells of slightly less and more volume with the shape and atoms relaxed, at 0 K", "program": "dft", "known_error": "In our tests of r²SCAN on three strongly magnetic metals, the net moment's fall with pressure was within 12% of the measured one in two of them, but three times too small in YFe₂, and in 29 crystals whose d ln m/d ln V was 1 or more, another meta-GGA found no magnetic order in half, and typically differed by a factor of two in the rest."}, "notes": ["The values leave out spin–orbit coupling.", "The remaining notes are on the crystal's structure and ground state.", "r²SCAN puts the magnetic metals Cr, Fe and Co too low in energy beside many of their compounds, so one that has been made can seem unstable, most of all where that element is among its competing phases. r²SCAN puts grey tin, the reference for Sn, about 0.1 eV per atom too far below white tin, the metal (against the real difference in Mehl et al., arXiv:2010.07168). So a metal's formation energy can be about 0.1 eV too high for each Sn atom, as our fit to measured intermetallics also finds, with a wide scatter. That changes its energy above the hull only where elemental Sn is a competing phase.", "r²SCAN can give a metal moments that are too large, or that the real one lacks, and can choose the wrong order."], "caution": "Some of these results are doubtful; see the notes after them.", "values": {"log_moment_slope_with_log_volume": 0.57, "hydrostatic_bulk_modulus_GPa": 117}, "structure": {"origin_choice": 2, "cell": {"a": 4.39, "b": 5.369, "c": 4.805}, "sites": [["Fe", "2a", 0.25, 0.25, 0.2191], ["Fe", "4e", 0.25, 0.5027, 0.6463], ["Sn", "2b", 0.25, 0.75, 0.1428]], "relaxed_in": "r²SCAN", "starting_structure": "a calculated one from the Open Quantum Materials Database"}, "ground_state": {"method": "r²SCAN", "program": "dft", "energy_above_hull_meV_per_atom": 115, "magnetic_order": "ferromagnetic"}, "notes_on_the_results": {"notes": ["With 2% less and more volume (steps of 0.02 in ln V), and the shape and atoms relaxed, in the same magnetic order, the pressure changes by +2.44 and −2.25 GPa, which is a bulk modulus of 117 GPa. Each 1% of volume changes a by 0.27%, b by 0.24% and c by 0.49%.", "The integral of the spin density's size, which is 2.25 μB per atom, changes by −1.19% when squeezed and by +1.10% when stretched, so d ln m/d ln V is 0.57. The net moment changes by −0.092 and +0.083 μB per formula unit.", "Its elastic constants didn't settle whether the structure is mechanically stable, and these results are for it with its symmetry kept.", "The remaining notes are on the crystal's structure and ground state.", "The crystal's relaxation began in space group Fm-3m with 4 atoms in the primitive cell, and didn't keep that symmetry.", "Another structure of this formula, a measured one (COD 1538363) in space group P6_3/mmc, lies 51 meV per atom below the crystal."]}, "run_times": {"this_property": ["r²SCAN relaxation in a fixed cell, 8 runs (16 atoms, 392 k-points, spin-polarised): from 27 s (1 step) to 90 s (4 steps) on 16 vCPUs (AMD EPYC), summing to 8.3 min."]}}